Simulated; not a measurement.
{"reaction": "Ru(iPr-fmd)2 → Ru(iPr-fmd) + iPr-fmd", "what": "Loss of iPr-fmd from bis(N,N'-diisopropylformamidinato)ruthenium as a radical, in the gas", "ligands": {"iPr-fmd": "N,N'-diisopropylformamidinato"}, "about": "Each species is calculated as one uncharged molecule in vacuum, in its lowest form found, whatever its form in a real solid, liquid or vapour. Molecules are chosen to fill series, and some have never been made.", "series": ["Loss of iPr-fmd from M(iPr-fmd)2 as a radical, in the gas", "Loss of X from RuX2 as a radical, in the gas"], "method": {"program": "The DFT code, in Gaussian basis sets, with all electrons and scalar relativity (X2C).", "structures": "Shapes, conformers and spins were searched with the learned potential OrbMol-v2. The lowest few of each spin were then relaxed in PBE0-D3(BJ), which also gave the harmonic vibrations. That used x2c-TZVPPall on C and H, and the energies' basis on other atoms.", "energies": "Single points on those structures, each with a search for lower electronic states, in x2c-TZVPPall (quadruple zeta from K on) with added diffuse functions, and with no counterpoise correction. Open shells are unrestricted, and so is a singlet where that lowers it. Each species has the spin that is lowest in ωB97M-V, which is the main method. ωB97M(2) is a double hybrid. Its second-order term can fail badly for a partly filled d shell, above all in the first row.", "thermal_terms": "An ideal gas at 1 bar, of rigid rotors with PBE0-D3(BJ)'s unscaled harmonic vibrations. The entropy of modes under about 100 cm⁻¹ is damped by Grimme's formula. Only one conformer counts, so entropies and free energies of floppy molecules are rough. All the methods share these terms, and the spin–orbit shift.", "charges_and_bond_orders": "Intrinsic charges and spin populations come from the DFT code's own form of intrinsic atomic orbitals, and bond orders are Wiberg–Mayer indices in similar orbitals.", "spin_orbit_coupling": "Its shift is that of self-consistent two-component PBE0, in a triple-zeta basis with spin–orbit core potentials on heavy atoms. A light degenerate radical has its first-order lowering instead, and a free F, Cl or Br atom has its hydride's shift plus that lowering (an atom's from the DFT code's built-in PBE atom)."}, "check_against_measurements": "This reaction counts as unchecked, as the check had too few cases like it. On 30 measured transition metals' bond enthalpies (nearly all to F, Cl or methyl, and none of them to Zr or Hf), ωB97M-V is off by a mean of 18 kJ/mol (4.8%), and passes the marks that were set beforehand.", "check_of_the_search": "Of 139 random reactions that were searched again, with 2.5 times the effort and other random starts, 0 of 263 species and 2 of 32 saddles came out over 4 kJ/mol lower. The largest fall in a barrier was 41 kJ/mol (13%). The reaction enthalpies moved by a mean of 0.1 kJ/mol (0.04%). That leaves out 1 whose repeat hadn't ended.", "doubts": ["Some of these results are doubtful; see the notes after them."], "products_less_reactants": {"enthalpy_at_298_K_kJ_per_mol": {"ωB97M-V": 427.4, "PBE0-D3(BJ)": 425.2, "r²SCAN-D4": 426.8, "ωB97M(2)": 456.6}, "agreement": "The 4 values agree on its sign. They span 31 kJ/mol, or 7% of ωB97M-V's.", "its_parts_kJ_per_mol": {"ωB97M-V electronic energy": 439.3, "spin–orbit shift": -0.2, "PBE0-D3(BJ) zero-point energy": -13.6, "heating to 298 K": 1.9}, "PBE0-D3(BJ)_entropy_at_298_K_J_per_mol_K": 244, "ωB97M-V_Gibbs_energy_at_1_bar_kJ_per_mol": {"298 K": 355, "500 K": 305, "700 K": 257}, "D3(BJ)_dispersion's_part_of_PBE0's_value_kJ_per_mol": 35.6}, "the_broken_bond_in_PBE0-D3(BJ)": {"ligand": "iPr-fmd", "binds": "by 2 of its 2 possible donor atoms", "distances_Å": {"Ru–N": [2.078, 2.078]}, "sum_of_those_bonds'_orders": 0.97, "ligand's_intrinsic_charge_e": -0.34, "ligand's_Bader_charge_e": -0.49, "electronic_energy_to_part_the_unrelaxed_fragments_kJ_per_mol": 467, "their_relaxation_afterwards_kJ_per_mol": {"the rest": -10, "the ligand": -20}}, "ceilings_on_the_rate": {"method": "A rough ceiling, as no path was searched: the equilibrium constant, times the rate at which the two products would rejoin if every collision of hard spheres 5 Å across did so, and at most kT/h. A barrier to rejoining, a change of spin or the need to line up makes the real rate lower, perhaps by powers of ten. It's the forward rate alone, in the high-pressure limit, so a small molecule at a reactor's pressure can be far slower, and a surface far faster. The rates aren't checked against measurements, and an error of 10 kJ/mol changes one 8-fold at 300 °C. The methods share their entropies, whose error can be tenfold too, and isn't in the spread.", "200 °C": {"log10_of_the_rate_per_s": {"ωB97M-V": -24.8, "PBE0-D3(BJ)": -24.5, "r²SCAN-D4": -24.7, "ωB97M(2)": -28.0}, "spread_across_methods_in_powers_of_ten": 3.5, "in_ωB97M-V": {"set_by": "the products' parting", "ΔH_kJ_per_mol": 426, "log10_of_the_prefactor_of_exp(−ΔH/RT)_per_s": 22.2}}, "300 °C": {"log10_of_the_rate_per_s": {"ωB97M-V": -16.6, "PBE0-D3(BJ)": -16.4, "r²SCAN-D4": -16.6, "ωB97M(2)": -19.3}, "spread_across_methods_in_powers_of_ten": 2.9, "in_ωB97M-V": {"set_by": "the products' parting", "ΔH_kJ_per_mol": 425, "log10_of_the_prefactor_of_exp(−ΔH/RT)_per_s": 22.1}}, "400 °C": {"log10_of_the_rate_per_s": {"ωB97M-V": -10.9, "PBE0-D3(BJ)": -10.7, "r²SCAN-D4": -10.8, "ωB97M(2)": -13.1}, "spread_across_methods_in_powers_of_ten": 2.4, "in_ωB97M-V": {"set_by": "the products' parting", "ΔH_kJ_per_mol": 423, "log10_of_the_prefactor_of_exp(−ΔH/RT)_per_s": 22.0}}}, "species": [{"species": "Ru(iPr-fmd)2", "name": "bis(N,N'-diisopropylformamidinato)ruthenium", "formula": "C14H30N4Ru", "spin": "triplet", "⟨S²⟩_in_ωB97M-V": 2.007, "spins_tried": ["singlet", "triplet", "quintet"], "electronic_energies_of_other_low_spins_over_this_one_kJ_per_mol": {"broken-symmetry singlet (a mixture of spins, with ⟨S²⟩ = 0.89 in ωB97M-V)": {"ωB97M-V": 31.6, "PBE0-D3(BJ)": 28.1, "r²SCAN-D4": 24.3, "ωB97M(2)": 27.5}}, "starts_relaxed": {"by the learned potential": 106, "by DFT, until clearly higher": 6}, "in_PBE0-D3(BJ)": {"bonds_to_the_centre": [{"ligand": "iPr-fmd", "count": 2, "binds": "by 2 of its 2 possible donor atoms", "distances_Å": {"Ru–N": [2.078, 2.078]}, "sum_of_those_bonds'_orders": 0.97, "ligand's_intrinsic_charge_e": -0.34}], "angles_degrees": {"N–Ru–N": [64, 116, 180]}, "centre's_charge_e": {"intrinsic": 0.68, "Bader": 0.98}, "centre's_intrinsic_spin_population": 1.86, "dipole_moment_D": 0.0, "highest_filled_level_eV": -5.05, "orbital_gap_eV": 3.63, "zero_point_energy_kJ_per_mol": 1137.2, "entropy_at_298_K_J_per_mol_K": 682, "strongest_harmonic_infrared_bands_[cm⁻¹,km/mol]": [[1227, 202], [1381, 149], [1622, 823], [3006, 210], [3135, 269]], "atoms_Å": "Ru 0.000 0.000 0.000; C -3.619 -1.153 0.303; C -2.846 -0.821 1.572; C -2.508 -2.069 2.366; N -1.646 -0.073 1.266; C -1.667 1.240 1.299; N -0.574 1.811 0.843; C -0.533 3.245 0.658; C -0.903 3.621 -0.770; C 0.827 3.793 1.049; H -4.505 -1.751 0.527; H -3.936 -0.241 -0.206; H -2.985 -1.713 -0.387; H -3.482 -0.180 2.200; H -3.415 -2.602 2.656; H -1.895 -2.745 1.768; H -1.948 -1.814 3.267; H -2.541 1.815 1.642; H -1.283 3.685 1.331; H -0.233 3.126 -1.475; H -0.835 4.700 -0.924; H -1.920 3.301 -1.003; H 1.600 3.397 0.388; H 1.079 3.508 2.071; H 0.842 4.882 0.974; C 2.507 2.069 -2.367; C 2.846 0.821 -1.573; C 3.619 1.154 -0.304; N 1.646 0.074 -1.266; C 1.667 -1.240 -1.298; N 0.574 -1.810 -0.844; C 0.532 -3.245 -0.660; C -0.827 -3.792 -1.051; C 0.902 -3.621 0.769; H 3.414 2.602 -2.658; H 1.894 2.744 -1.770; H 1.948 1.813 -3.268; H 3.482 0.180 -2.201; H 4.505 1.752 -0.528; H 2.986 1.714 0.386; H 3.937 0.243 0.206; H 2.542 -1.815 -1.639; H 1.283 -3.685 -1.333; H -1.600 -3.397 -0.391; H -0.843 -4.881 -0.976; H -1.079 -3.507 -2.073; H 1.919 -3.302 1.002; H 0.231 -3.126 1.473; H 0.833 -4.700 0.922"}}, {"species": "Ru(iPr-fmd)", "name": "(N,N'-diisopropylformamidinato)ruthenium", "formula": "C7H15N2Ru", "spin": "quartet", "⟨S²⟩_in_ωB97M-V": 3.764, "spins_tried": ["doublet", "quartet", "sextet"], "electronic_energies_of_other_low_spins_over_this_one_kJ_per_mol": {"doublet": {"ωB97M-V": 11.0, "PBE0-D3(BJ)": 10.3, "r²SCAN-D4": 5.6, "ωB97M(2)": -3.1}}, "starts_relaxed": {"by the learned potential": 102, "by DFT, until clearly higher": 5}, "in_PBE0-D3(BJ)": {"bonds_to_the_centre": [{"ligand": "iPr-fmd", "count": 1, "binds": "by 2 of its 2 possible donor atoms", "distances_Å": {"Ru–N": [2.149, 2.15]}, "sum_of_those_bonds'_orders": 0.97, "ligand's_intrinsic_charge_e": -0.45}], "angles_degrees": {"N–Ru–N": [63]}, "centre's_charge_e": {"intrinsic": 0.45, "Bader": 0.53}, "centre's_intrinsic_spin_population": 2.77, "dipole_moment_D": 0.14, "highest_filled_level_eV": -4.89, "orbital_gap_eV": 3.0, "zero_point_energy_kJ_per_mol": 563.5, "entropy_at_298_K_J_per_mol_K": 485, "strongest_harmonic_infrared_bands_[cm⁻¹,km/mol]": [[1365, 135], [1610, 688], [3041, 101], [3119, 123], [3130, 111]], "atoms_Å": "Ru 0.000 0.000 0.000; C 0.397 -0.053 -4.005; C 1.096 0.973 -3.126; C 2.575 0.651 -2.980; N 0.471 1.029 -1.828; C -0.179 2.089 -1.407; N -0.727 2.012 -0.216; C -1.458 3.109 0.369; C -0.750 3.605 1.621; C -2.883 2.680 0.680; H 0.866 -0.116 -4.989; H 0.450 -1.039 -3.535; H -0.656 0.200 -4.135; H 1.002 1.960 -3.604; H 3.065 0.595 -3.954; H 3.079 1.407 -2.376; H 2.694 -0.313 -2.479; H -0.262 2.998 -2.022; H -1.494 3.934 -0.358; H -1.297 4.430 2.083; H -0.674 2.793 2.348; H 0.260 3.944 1.388; H -2.871 1.840 1.379; H -3.397 2.356 -0.226; H -3.451 3.496 1.132"}}, {"species": "iPr-fmd", "name": "the neutral radical of the N,N'-diisopropylformamidinato ligand", "formula": "C7H15N2", "smiles": "CC(C)[N]C=NC(C)C", "spin": "doublet", "⟨S²⟩_in_ωB97M-V": 0.785}], "notes_on_the_results": {"doubts": ["The methods disagree on the spin of Ru(iPr-fmd): the doublet is lower in ωB97M(2). Every value is for the quartet."]}, "run_times": ["search over shapes, conformers and spins, with the learned potential OrbMol-v2, 3 runs (24 to 49 atoms): 85 to 2,159 s each on 4 vCPUs (AMD EPYC).", "PBE0-D3(BJ) relaxations and vibrations, in the DFT code (49 atoms): 5,894 s on 32 vCPUs (AMD EPYC).", "single points in four functionals, with PBE0's charges and bond orders, in the DFT code, 2 runs (49 atoms): 672 to 865 s each on 32 vCPUs (AMD EPYC).", "PBE0-D3(BJ) relaxations and vibrations, in the DFT code (25 atoms): 1,475 s on 16 vCPUs (AMD EPYC).", "single points in four functionals, with PBE0's charges and bond orders, in the DFT code, 2 runs (25 atoms): 749 to 858 s each on 16 vCPUs (AMD EPYC).", "PBE0-D3(BJ) relaxations and vibrations, in the DFT code (24 atoms): 159 s on 8 vCPUs (AMD EPYC).", "single points in four functionals, with PBE0's charges and bond orders, in the DFT code (24 atoms): 88 s on 8 vCPUs (AMD EPYC).", "PBE0 single points without and with spin–orbit coupling, in the DFT code (49 atoms): 668 s on 16 vCPUs (AMD EPYC).", "PBE0 single points without and with spin–orbit coupling, in the DFT code, 2 runs (24 to 25 atoms): 175 to 326 s each on 8 vCPUs (AMD EPYC).", "PBE0-D3(BJ) single points of the two unrelaxed fragments, in the DFT code (25 atoms): 59 s on 16 vCPUs (AMD EPYC)."]}